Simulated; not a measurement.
{"formula": "CaYPt4", "space_group": "F-43m", "property": "Bader charges", "method": {"name": "r²SCAN, with Bader's analysis of the density", "program": "our DFT code", "known_error": "In our tests on over 100 crystals, our DFT code's and VASP's mean charges of an element differed by 0.01 e in the median, and by about 0.3 e at most, in perchlorates, where our DFT code's match a calculation with all the electrons."}, "notes": ["A Bader charge is not an oxidation state: in a salt it's usually smaller, and in an alloy it also counts how the atoms share the space.", "Our own script averages the atoms' charges, and gives any maximum of the density on a bond between two like atoms of a non-metal or metalloid to those atoms.", "Electrons between the atoms, as in an electride, count as an atom's unless the density has a maximum there.", "The values leave out spin–orbit coupling."], "structure": {"cell": {"a": 7.645}, "sites": [["Ca", "4a", 0, 0, 0], ["Y", "4c", 0.25, 0.25, 0.25], ["Pt", "16e", 0.6252, 0.6252, 0.6252]], "relaxed_in": "r²SCAN", "starting_structure": "a calculated one from the Alexandria database"}, "values": {"mean_charges_e": {"Ca": 1.39, "Y": 1.8, "Pt": -0.8}, "mean_basin_volumes_Å3": {"Ca": 12.5, "Y": 15.0, "Pt": 21.1}}, "ground_state": {"method": "r²SCAN", "program": "our DFT code", "energy_above_hull_meV_per_atom": 22, "magnetic_order": "none"}, "run_times": {"this_property": ["Our DFT code, r²SCAN single point with Bader charges (6 atoms, 9×9×9 k-mesh): 11 s on 4 vCPUs (AMD EPYC)."]}}